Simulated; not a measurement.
{"formula": "K5InBr6", "space_group": "C2/m", "property": "effective masses", "method": {"name": "r²SCAN+rVV10 without spin–orbit coupling or phonons, as the bare bands' conductivity masses, averaged over each edge's carriers at 300 K", "program": "The DFT code and BoltzTraP2 26.3.1", "known_error": "We have no test on bands as narrow as its holes', whose masses depend strongly on the functional, and whose real carriers often hop as small polarons, while in our tests the electrons' masses of 12 semiconductors were 8% off HSE06's."}, "notes": ["A carrier's mass is the harmonic mean over directions.", "The distance to the next band is the least at one k-point, among the states within 0.1 eV of the edge.", "Spin–orbit coupling on its heavy atoms can change the masses markedly.", "Coordinates of k are in the reciprocal axes of the conventional cell.", "The remaining notes are on the crystal's structure and ground state.", "The gap of a halide in r²SCAN+rVV10 is typically 25 to 35% too narrow, by our tests."], "structure": {"cell": {"a": 8.022, "b": 13.887, "c": 8.015, "beta": 109.48}, "sites": [["K", "2a", 0, 0, 0], ["K", "4g", 0, 0.3352, 0], ["K", "4h", 0, 0.1672, 0.5], ["In", "2d", 0, 0.5, 0.5], ["Br", "4i", 0.2472, 0, 0.7504], ["Br", "8j", 0.2479, 0.168, 0.248]], "relaxed_in": "r²SCAN+rVV10", "starting_structure": "a calculated one from the Alexandria database"}, "values": {"electron_mass_mₑ": 0.9, "electron_masses_by_direction_mₑ": {"at 4° from a": 0.68, "along b": 0.71, "at 4° from the normal to the ab plane": 2.1}, "electron_density_of_states_mass_mₑ": 0.96, "effective_density_of_conduction_states_at_300_K_per_cm3": 2.4e+19, "conduction_bottom_at": "zone-boundary point k = (0, 0, 0.5)", "distance_to_the_next_conduction_band_eV": 0.45, "hole_mass_mₑ": 5.7, "hole_masses_by_direction_mₑ": {"at 8° from [101]": 2.8, "at 7° from [10−1]": 8.1, "along b": 21}, "hole_density_of_states_mass_mₑ": 7.5, "effective_density_of_valence_states_at_300_K_per_cm3": 5.2e+20, "valence_top_at": "zone-boundary point k = (0, 0, 0.5)", "distance_to_the_next_valence_band_eV": 1.42}, "ground_state": {"method": "r²SCAN+rVV10", "program": "dft", "energy_above_hull_meV_per_atom": 13, "magnetic_order": "none"}, "run_times": {"this_property": ["r²SCAN+rVV10 single point with band energies, 5 runs (12 atoms, 3×3×3 k-mesh): from 9 s (bands at 39 k-points) to 31 s (bands at 320 k-points) on 16 vCPUs (Intel Xeon), summing to 79 s.", "BoltzTraP2, band interpolation and Boltzmann transport (12 atoms, 4 bands, 419 irreducible k-points): 3 s on 4 vCPUs (AMD EPYC).", "Together these used 21 vCPU-minutes."]}}